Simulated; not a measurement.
{"formula": "Ca2GaRuO6", "space_group": "P2_1/c", "property": "Bader charges", "method": {"name": "r²SCAN, with Bader's analysis of the density", "program": "our DFT code", "known_error": "In our tests on over 100 crystals, our DFT code's and VASP's mean charges of an element differed by 0.01 e in the median, and by about 0.3 e at most, in perchlorates, where our DFT code's match a calculation with all the electrons."}, "notes": ["A Bader charge is not an oxidation state: in a salt it's usually smaller, and in an alloy it also counts how the atoms share the space.", "Our own script averages the atoms' charges, and gives any maximum of the density on a bond between two like atoms of a non-metal or metalloid to those atoms.", "The remaining notes are on the crystal's structure and ground state.", "r²SCAN can choose the wrong magnetic order, or give one to a crystal that really has none."], "caution": "The crystal's structure or ground state is in some doubt; see the notes after the results.", "structure": {"cell": {"a": 5.35, "b": 5.465, "c": 9.299, "beta": 125.12}, "sites": [["Ca", "4e", 0.2605, 0.0502, 0.7491], ["Ga", "2a", 0, 0, 0], ["Ru", "2d", 0.5, 0, 0.5], ["O", "4e", 0.1662, 0.0219, 0.2511], ["O", "4e", 0.2498, 0.7047, 0.0436], ["O", "4e", 0.3425, 0.2083, 0.0447]], "relaxed_in": "r²SCAN", "starting_structure": "a calculated one from the Alexandria database"}, "values": {"mean_charges_e": {"Ca": 1.61, "Ga": 2.03, "Ru": 2.11, "O": -1.22}, "mean_basin_volumes_Å3": {"Ca": 11.1, "Ga": 6.8, "Ru": 9.7, "O": 12.1}}, "ground_state": {"method": "r²SCAN", "program": "our DFT code", "energy_above_hull_meV_per_atom": 0, "magnetic_order": "antiferromagnetic"}, "notes_on_the_results": {"notes": ["The remaining notes are on the crystal's structure and ground state.", "Without a U, the gap in r²SCAN of a compound with moments on an open d shell can be several times too narrow.", "The ground state leaves out spin–orbit coupling, which is strong on Ru, and can change or remove the moments, and with them the order and any gap."]}, "run_times": {"this_property": ["Our DFT code, r²SCAN single point with Bader charges (40 atoms, 96 k-points, spin-polarised): 65 s on 16 vCPUs (AMD EPYC)."]}}